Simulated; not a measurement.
{"formula": "MgSiAs2", "space_group": "I-42d", "property": "point defect", "of": {"defect": "Ni on Mg's site"}, "method": {"name": "HSE06 supercell at one k-point, with the atoms held where r²SCAN left them after a search in PBEsol, and corrected for its size", "program": "VASP 6.6.1, with our DFT code for the band gap and the permittivities, and pydefect 0.10.1 for the correction", "known_error": "Twelve levels of V to Ni in five semiconductors, none an oxide or halide, lay 0.2 eV too near the valence band on average and up to 0.75."}, "notes": ["Charges from +4 to −2 were calculated, in a supercell of 48 atoms whose images lie 10.8 Å apart. There, at one k-point, VASP relaxed 29 defect structures with PBEsol, and then, with r²SCAN, the best at each charge that the defect held. A relaxation stops, often at its first step in the second functional, once it is predicted to gain under 4 meV more in the first or 8 meV in the second, and that gain is counted. One that runs out of steps may have up to 50 meV left. The size correction (after Kumagai and Oba) uses a static permittivity of 10.7 to 11.0 by axis.", "Where Ni has a partly filled d or f shell, its levels are less sure, since its structures and spins are r²SCAN's, and a hybrid too can misplace such a shell.", "An electron that might trap itself beside it wasn't sought. Only the nearest neighbours are listed, so longer bonds may be left out.", "The remaining notes are on the crystal's structure and ground state.", "The gap in r²SCAN is typically 20 to 30% too narrow, by our tests."], "structure": {"cell": {"a": 5.917, "c": 10.686}, "sites": [["Mg", "4a", 0, 0, 0], ["Si", "4b", 0, 0, 0.5], ["As", "8d", 0.2865, 0.25, 0.125]], "relaxed_in": "r²SCAN", "starting_structure": "a calculated one from the Materials Project"}, "values": {"host_band_gap_eV": 1.81, "stable_charges": [0, -1], "transition_levels": [{"charges": "0/-1", "above_valence_band_eV": 1.11, "below_conduction_band_eV": 0.7}]}, "ground_state": {"method": "r²SCAN", "program": "our DFT code", "energy_above_hull_meV_per_atom": 0, "magnetic_order": "none"}, "notes_on_the_results": {"notes": ["VASP then ran HSE06 on five of the defect's structures and on the perfect cell, with the atoms held. Those are the states that were stable in r²SCAN or might become so, and the hybrid hasn't tested any other charge. The valence-band top is the perfect cell's highest level, moved by r²SCAN's step from its k-point to the true top, and the gap of 1.8 eV is HSE06's by our DFT code.", "As the Fermi level rises through the gap, the defect's charge goes from 0 to −1. (0/−1) lies 1.11 eV above the valence-band top and 0.70 eV below the conduction-band bottom. No positive state was found to be stable in the gap (though the crossing (+1/0) lies only 0.20 eV inside the valence band).", "Counting from the valence-band top, the study from r²SCAN's energies, in the same gap, has (+1/0) at 0.08 eV; (0/−1) at 1.06 eV.", "At a charge of 0, with two unpaired electrons and 85% of the atoms' spin on one Ni, it has 4 As at 2.41 to 2.49 Å, where Mg had 4 As at 2.62 Å. At a charge of −1, with one unpaired electron and 95% of the atoms' spin on one Ni, it has 4 As at 2.39 Å, where Mg had 4 As at 2.62 Å."]}, "run_times": {"this_property": ["Our DFT code, r²SCAN single point (8 atoms, 75 k-points): 7 s on 4 vCPUs (Intel Xeon).", "Our DFT code, HSE06 single point with band energies (8 atoms, 75 k-points, bands at 3 k-points): 53 s on 16 vCPUs (Intel Xeon).", "Our DFT code, r²SCAN single point with band energies (8 atoms, 5×5×5 k-mesh, bands at 4 k-points): 11 s on 4 vCPUs (Intel Xeon).", "Our DFT code, r²SCAN DFPT Γ-point phonons, permittivity and Born charges with their ground state (8 atoms, 75 k-points, 144-point k-mesh for the field's response in a reduced basis): 3.8 min on 16 vCPUs (Intel Xeon).", "pydefect, finite-size charge corrections, 38 runs: 2 to 4 s each on 4 vCPUs, summing to 1.9 min.", "Its runs, timed or not, include those on the perfect crystal, and the semilocal search for the defect's structures."]}}